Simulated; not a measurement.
{"formula": "BaSr2Ti2O7", "space_group": "I4/mmm", "property": "Seebeck coefficient against doping and temperature", "of": {"carriers": "holes"}, "method": {"name": "Boltzmann equation at a constant relaxation time, on r²SCAN's bands with spin–orbit coupling", "program": "The DFT code and BoltzTraP2 26.3.1", "known_error": "In our only tests with gaps over 1 eV in r²SCAN, on three oxides and TiCoSb, whose gaps reach 2.2 eV, it fell short of all 14 measured coefficients, typically by a third. Our checks add no k-points between the lines that a note describes, so a value can occasionally be off by several times what they show, above all where many bands cross near an edge, as in a supercell."}, "notes": ["Each mass is that of one parabolic band with as many holes and the same conductivity or Seebeck coefficient.", "The values without an axis are for grains of all orientations side by side.", "While one sign of carrier conducts, the coefficient depends on how the relaxation time changes with energy, and not on its length. The second set of values has scattering in proportion to the density of states, which in doped crystals missed measurements by more, nearly always falling short, and sometimes had the wrong sign.", "Doping only moves the Fermi level in the static crystal's bands, which is crude at 10²¹ per cm³. Phonon drag and polarons are left out, and whether the crystal can be so doped or so heated isn't calculated.", "The remaining notes are on the crystal's structure and ground state.", "The gap in r²SCAN is typically 20 to 30% too narrow, by our tests."], "caution": "Some of these results are doubtful; see the notes after them.", "structure": {"cell": {"a": 3.945, "c": 20.524}, "sites": [["Ba", "2a", 0, 0, 0], ["Sr", "4e", 0, 0, 0.1848], ["Ti", "4e", 0, 0, 0.3997], ["O", "2b", 0, 0, 0.5], ["O", "4e", 0, 0, 0.3057], ["O", "8g", 0, 0.5, 0.0999]], "relaxed_in": "r²SCAN", "starting_structure": "a calculated one, made by putting other elements into a structure from the Materials Project or the Crystallography Open Database and relaxing it with the learned potential PET-OMat"}, "values": {"net_doping_per_cm3": [1e+18, 1e+19, 1e+20, 1e+21], "seebeck_coefficient_microvolt_per_K": {"300 K": [626, 429, 238, 110], "600 K": [773, 575, 380, 209], "900 K": [847, 649, 452, 264]}, "seebeck_coefficient_with_scattering_by_density_of_states_microvolt_per_K": {"300 K": [559, 361, 168, 18], "600 K": [676, 478, 283, 114], "900 K": [757, 558, 362, 182]}, "seebeck_coefficient_by_axis_microvolt_per_K": {"a": {"300 K": [638, 441, 252, 128], "600 K": [794, 596, 400, 226], "900 K": [862, 663, 466, 275]}, "c": {"300 K": [null, null, 212, 60], "600 K": [712, 514, 318, 141], "900 K": [783, 585, 388, 202]}}, "conductivity_over_relaxation_time_1e18_per_ohm_m_s": {"300 K": [0.013, 0.13, 1.2, 7.3], "600 K": [0.0074, 0.074, 0.72, 6.2], "900 K": [0.006, 0.06, 0.6, 5.6]}, "conductivity_over_relaxation_time_by_axis_1e18_per_ohm_m_s": {"a": {"300 K": [0.012, 0.12, 1.2, 8.2], "600 K": [0.0084, 0.084, 0.82, 7.5], "900 K": [0.0074, 0.074, 0.73, 7.1]}, "c": {"300 K": [null, null, 1.2, 5.7], "600 K": [0.0055, 0.055, 0.53, 3.7], "900 K": [0.0033, 0.033, 0.32, 2.7]}}, "fermi_level_below_the_valence_band_top_eV": {"300 K": [-0.13, -0.07, 0.0, 0.08], "600 K": [-0.33, -0.22, -0.09, 0.04], "900 K": [-0.57, -0.39, -0.21, -0.02]}, "conductivity_mass_in_electron_masses": {"300 K": [2.2, 2.2, 2.4, 3.8], "600 K": [3.8, 3.8, 3.9, 4.5], "900 K": [4.7, 4.7, 4.7, 5.0]}, "seebeck_mass_in_electron_masses": {"300 K": [2.8, 2.8, 2.9, 4.0], "600 K": [4.4, 4.4, 4.5, 5.2], "900 K": [5.2, 5.2, 5.2, 5.5]}, "highest_power_factor_over_relaxation_time_1e10_W_per_m_K2_s": {"300 K": 8.9, "600 K": 27, "900 K": 39}, "doping_at_that_power_factor_per_cm3": {"300 K": 1e+21, "600 K": 1e+21, "900 K": 1e+21}, "seebeck_coefficient_at_that_power_factor_microvolt_per_K": {"300 K": 110, "600 K": 209, "900 K": 264}, "gap_of_these_bands_eV": 2.26}, "ground_state": {"method": "r²SCAN", "program": "dft", "energy_above_hull_meV_per_atom": 3, "magnetic_order": "none"}, "notes_on_the_results": {"notes": ["The bands have a gap of 2.26 eV, against a gap of 2.26 eV without spin–orbit coupling.", "Within 0.3 eV of their top, the valence bands have maxima at the zone-boundary point k = (0.5, 0.5, 0) (2 valleys), at the zone-boundary point k = (0.5, 0.5, 0.5) (2 valleys, 0.07 eV lower), at Γ (one valley, 0.17 eV lower), at Γ (one valley, 0.21 eV lower) and further off at other points. Here k is in the reciprocal axes of the conventional cell. Valleys with a barrier of under 15 meV between them count as one. Where two bands cross, the interpolation can make the crossing look like a valley.", "The sums count the calculated bands' states within 1.2 eV of the band edges, with BoltzTraP2's limit on the Fermi function's argument (fd._FD_XMAX) set to 60. For the second set, our script finds the mean squared velocity at each energy in bins of 0.005 meV, on up to eight randomly shifted k-meshes.", "BoltzTraP2 interpolated the bands from 413 k-points that symmetry leaves distinct, and misses further points near the edges by about 1 meV. The crystal's lattice planes lie up to 10.3 Å apart, so each k-point near a band edge was put on a line of 16 across the zone, at right angles to those planes. As a check, the sums were repeated with lines of half as many, and with a Fourier series that is smoother from one line to the next, each time with other random shifts. That changes the given tables of Seebeck coefficients and conductivities by 4% or less, with a coefficient's size taken as at least 86 μV/K and at most 500. Any that it changes by over 5%, or doesn't give, is null, as is an axis's coefficient wherever its conductivity is. So is any mass or power factor that rests on one, or itself changes by over 10%, or whose best doping isn't settled.", "The highest power factor is sought among the dopings of 10¹⁷ to 10²¹ per cm³ that give the coefficient the carriers' own sign, and leave the Fermi level within 0.5 eV of the gap. At 300, 600 and 900 K it is still rising at one of those limits."]}, "run_times": {"this_property": ["r²SCAN+SOC single point with band energies, 3 runs (12 atoms, 64 k-points): from 11 s (bands at 35 k-points) to 22 s (bands at 41 k-points) on 16 vCPUs, summing to 45 s.", "r²SCAN+SOC single point with band energies, 2 runs (12 atoms, 64 k-points): 51 s (bands at 146 k-points) and 53 s (bands at 145 k-points) on 4 vCPUs (Intel Xeon).", "BoltzTraP2, band interpolation and Boltzmann transport, 3 runs (12 atoms, 12 bands): from 20 s (227 irreducible k-points) to 24 s (413 irreducible k-points) on 4 vCPUs (AMD EPYC), summing to 66 s.", "BoltzTraP2, band interpolation and search for valleys (12 atoms, 12 bands, 128 irreducible k-points): 3 s on 4 vCPUs (Intel Xeon).", "Together these used 24 vCPU-minutes."]}}